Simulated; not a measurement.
{"formula": "Hf3Zr2Mn", "space_group": "Cmmm", "property": "relaxed structure and formation energy", "method": {"name": "r²SCAN", "program": "dft", "known_error": "On alloys and other crystals with few anions or none in our tests, it missed measured formation enthalpies by 0.05 eV per atom and volumes by 1.5% on average. Its competing phases and elements may have used any of our builds. Put on one zero, their energies agreed within 0.13 meV per atom in nine of ten, but about one magnetic run in fifty ended in another state."}, "notes": ["A learned potential took the relaxation's first steps, and DFT finished it. No distortion of lower symmetry was looked for, except any that an order of spins or orbitals brings, so the crystal may be unstable against one.", "The values with spin–orbit coupling rest on a further run, with no atom moved. All the others leave it out.", "The hull is built from a list of measured and predicted phases of these elements, in the same method. Most of those were relaxed by a learned potential and then loosely by DFT, which in a few left the potential's cell as it was.", "In our tests the cohesive energies of 22 transition metals missed by 0.4 eV per atom on average, and a compound carries its elements' errors in proportion.", "The states at the Fermi level are averaged over about 0.1 eV.", "A label such as Hf1 counts that element's sites, in the structure's order.", "The formation energy is relative to hcp Hf, ω-Zr (lower in r²SCAN than its usual form) and antiferromagnetic δ-Mn (lower in r²SCAN than its usual form).", "Our list of phases has no other structure of this formula, so none was compared."], "values": {"formation_energy_eV_per_atom": 0.027, "energy_above_hull_meV_per_atom": 90, "cohesive_energy_eV_per_atom": 5.59, "band_gap_eV": 0.0, "states_at_fermi_level_per_eV_per_atom": 0.54, "unenhanced_sommerfeld_coefficient_mJ_per_K2_per_mol_of_atoms": 1.27, "density_g_per_cm3": 10.43, "volume_Å3_per_atom": 20.51, "magnetic_order": "none", "formation_energy_with_spin_orbit_eV_per_atom": 0.022, "band_gap_with_spin_orbit_eV": 0.0, "states_at_fermi_level_with_spin_orbit_per_eV_per_atom": 0.53, "dimensions_of_bonding": 3, "is_polar": false, "nearest_neighbours_Å": {"Hf–Mn": 2.58, "Hf–Zr": 3.06}, "neighbours": {"Hf1": "4 Mn at 2.94 Å, 6 Hf (4 at 3.15 and 2 at 3.27 Å) and 4 Zr at 3.26 Å", "Hf2": "2 Mn at 2.58 Å (79° apart), 6 Zr (4 at 3.06 and 2 at 3.31 Å) and 4 Hf (2 at 3.15 and 2 at 3.27 Å) [anticuboctahedron]", "Zr": "8 Hf (4 at 3.06, 2 at 3.26 and 2 at 3.31 Å) and 4 Zr (2 at 3.19 and 2 at 3.27 Å)", "Mn": "8 Hf (4 at 2.58 and 4 at 2.94 Å)"}, "shortest_distances_of_other_pairs_Å": {"Mn–Mn": 3.27, "Zr–Mn": 3.73}, "lowest_mixture_of_other_formulas": [{"formula": "HfZr2", "space_group": "P6/mmm", "share_of_atoms": 0.5, "formation_energy_eV_per_atom": -0.03, "structure_is_from": "OQMD"}, {"formula": "HfMn2", "space_group": "P6_3/mmc", "share_of_atoms": 0.25, "formation_energy_eV_per_atom": -0.192, "structure_is_from": "the Materials Project"}, {"formula": "Hf", "share_of_atoms": 0.25}], "energy_above_that_mixture_meV_per_atom": 90}, "structure": {"cell": {"a": 4.885, "b": 15.39, "c": 3.273}, "sites": [["Hf", "2a", 0, 0, 0], ["Hf", "4i", 0, 0.3705, 0], ["Zr", "4j", 0, 0.1835, 0.5], ["Mn", "2c", 0.5, 0, 0.5]], "relaxed_in": "r²SCAN", "before_relaxation": {"source": "a calculated one from the Alexandria database", "space_group": "Cmmm", "cell": {"a": 4.915, "b": 15.357, "c": 3.276}, "sites": [["Hf", "2a", 0, 0, 0], ["Hf", "4i", 0, 0.3699, 0], ["Zr", "4j", 0, 0.1834, 0.5], ["Mn", "2c", 0.5, 0, 0.5]]}}, "notes_on_the_results": {"notes": ["No lower state came from starting with parallel or opposed spins."]}, "run_times": {"relaxation_and_ground_state": ["The learned potential PET-OMat, first guess at the structure, which DFT may not use (6 atoms): 10 s on 4 vCPUs (AMD EPYC).", "r²SCAN single point, 10 runs (6 atoms): from 9 s (360 k-points, light settings) to 45 s (324 k-points, spin-polarised, light settings) on 4 vCPUs (AMD EPYC), summing to 3.5 min.", "r²SCAN single point, 16 runs (spin-polarised, light settings): from 13 s (12 atoms, 180 k-points) to 46 s (12 atoms, 168 k-points) on 16 vCPUs (AMD EPYC), summing to 6.8 min.", "r²SCAN relaxation (6 atoms, 336 k-points, 5 steps): 22 s on 4 vCPUs (AMD EPYC).", "r²SCAN relaxation, 4 runs (spin-polarised): from 14 s (6 atoms, 288 k-points, 7 steps) to 30 s (12 atoms, 144 k-points, 7 steps) on 16 vCPUs (AMD EPYC), summing to 89 s.", "r²SCAN single point, 2 runs (6 atoms, spin-polarised, light settings): 98 s (384 k-points) and 1.9 min (336 k-points) on 4 vCPUs (AMD EPYC).", "r²SCAN single point with band energies (6 atoms, 360 k-points, bands at 310 k-points): 8 s on 16 vCPUs (AMD EPYC).", "r²SCAN single point with density of states (6 atoms, 144 k-points, 1,152-point k-mesh for the density of states): 15 s on 4 vCPUs (AMD EPYC).", "r²SCAN+SOC single point with density of states (6 atoms, 144 k-points, 1,152-point k-mesh for the density of states): 23 s on 16 vCPUs (AMD EPYC).", "Together these used 2.9 vCPU-hours."]}}